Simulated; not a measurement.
{"formula": "CaAg2SiTe4", "space_group": "I-42m", "property": "Seebeck coefficient against doping and temperature", "of": {"carriers": "electrons"}, "method": {"name": "Boltzmann equation at a constant relaxation time, on r²SCAN's bands with spin–orbit coupling and without rVV10", "program": "The DFT code and BoltzTraP2 26.3.1", "known_error": "In our only tests with gaps over 1 eV in r²SCAN, on three oxides and TiCoSb, whose gaps reach 2.2 eV, it fell short of all 14 measured coefficients, typically by a third."}, "notes": ["BoltzTraP2 interpolated the bands from 149 k-points that symmetry leaves distinct, and misses further points near the edges by about 1 meV.", "Each mass is that of one parabolic band with as many electrons and the same conductivity or Seebeck coefficient.", "The values without an axis are for grains of all orientations side by side.", "While one sign of carrier conducts, the coefficient depends on how the relaxation time changes with energy, and not on its length. The second set of values has scattering in proportion to the density of states, which in doped crystals missed measurements by more, nearly always falling short, and sometimes had the wrong sign.", "Doping only moves the Fermi level in the static crystal's bands, which is crude at 10²¹ per cm³. Phonon drag and polarons are left out, and whether the crystal can be so doped or so heated isn't calculated.", "The remaining notes are on the crystal's structure and ground state.", "r²SCAN+rVV10 puts Cu's and Ag's filled d levels too high, so such a compound's gap is typically 0.6 to 1.1 eV too narrow, and can close."], "caution": "Some of these results are doubtful; see the notes after them.", "structure": {"cell": {"a": 6.788, "c": 11.22}, "sites": [["Ag", "4d", 0, 0.5, 0.25], ["Ca", "2a", 0, 0, 0], ["Si", "2b", 0, 0, 0.5], ["Te", "8i", 0.2137, 0.2137, 0.3707]], "relaxed_in": "r²SCAN+rVV10", "starting_structure": "a calculated one from the Alexandria database"}, "values": {"net_doping_per_cm3": [1e+18, 1e+19, 1e+20, 1e+21], "seebeck_coefficient_microvolt_per_K": {"300 K": [-509, -314, -137, -55], "600 K": [-611, -414, -225, -87], "900 K": [-672, -475, -282, -110]}, "seebeck_coefficient_with_scattering_by_density_of_states_microvolt_per_K": {"300 K": [-450, -256, -91, 40], "600 K": [-539, -342, -152, 8], "900 K": [-596, -399, -204, -31]}, "seebeck_coefficient_by_axis_microvolt_per_K": {"a": {"300 K": [-513, -317, -141, -62], "600 K": [-619, -422, -234, -96], "900 K": [-682, -484, -291, -118]}, "c": {"300 K": [-504, -308, -130, -36], "600 K": [-596, -399, -209, -65], "900 K": [-653, -456, -262, -90]}}, "conductivity_over_relaxation_time_1e18_per_ohm_m_s": {"300 K": [0.029, 0.3, 3.0, 20], "600 K": [0.026, 0.26, 2.5, 17], "900 K": [0.02, 0.2, 1.9, 13]}, "conductivity_over_relaxation_time_by_axis_1e18_per_ohm_m_s": {"a": {"300 K": [0.028, 0.28, 2.8, 21], "600 K": [0.025, 0.25, 2.5, 18], "900 K": [0.02, 0.2, 1.9, 14]}, "c": {"300 K": [0.033, 0.33, 3.2, 17], "600 K": [0.027, 0.27, 2.5, 14], "900 K": [0.019, 0.19, 1.8, 11]}}, "undoped_seebeck_coefficient_microvolt_per_K": {"900 K": 234}, "undoped_seebeck_coefficient_with_scattering_by_density_of_states_microvolt_per_K": {"900 K": 183}, "undoped_seebeck_coefficient_by_axis_microvolt_per_K": {"a": {"900 K": 221}, "c": {"900 K": 260}}, "undoped_conductivity_over_relaxation_time_1e18_per_ohm_m_s": {"900 K": 0.00087}, "undoped_conductivity_over_relaxation_time_by_axis_1e18_per_ohm_m_s": {"a": {"900 K": 0.00087}, "c": {"900 K": 0.00087}}, "undoped_carriers_of_each_sign_per_cm3": {"900 K": 1.7e+16}, "fermi_level_above_the_conduction_band_bottom_eV": {"300 K": [-0.09, -0.02, 0.06, 0.24], "600 K": [-0.24, -0.11, 0.02, 0.2], "900 K": [-0.42, -0.24, -0.06, 0.17]}, "conductivity_mass_in_electron_masses": {"300 K": [0.96, 0.95, 0.95, 1.4], "600 K": [1.1, 1.1, 1.1, 1.7], "900 K": [1.4, 1.4, 1.5, 2.1]}, "seebeck_mass_in_electron_masses": {"300 K": [1.1, 1.1, 1.2, 1.8], "600 K": [1.2, 1.2, 1.3, 1.5], "900 K": [1.3, 1.3, 1.4, 1.3]}, "highest_power_factor_over_relaxation_time_1e10_W_per_m_K2_s": {"300 K": 5.9, "600 K": 15, "900 K": 20}, "doping_at_that_power_factor_per_cm3": {"300 K": 1e+21, "600 K": 4e+20, "900 K": 4e+20}, "seebeck_coefficient_at_that_power_factor_microvolt_per_K": {"300 K": -55, "600 K": -140, "900 K": -172}, "with_a_coefficient_of_at_least_100_microvolt_per_K": {"highest_power_factor_over_relaxation_time_1e10_W_per_m_K2_s": {"300 K": 5.6}, "doping_at_that_power_factor_per_cm3": {"300 K": 1e+20}, "seebeck_coefficient_at_that_power_factor_microvolt_per_K": {"300 K": -130}}, "gap_of_these_bands_eV": 1.47}, "ground_state": {"method": "r²SCAN+rVV10", "program": "dft", "energy_above_hull_meV_per_atom": 83, "magnetic_order": "none"}, "notes_on_the_results": {"notes": ["The bands have a gap of 1.47 eV, against a gap of 1.50 eV without spin–orbit coupling.", "Within 0.3 eV of their bottom, the conduction bands have minima at the zone-boundary point k = (0, 0, 1) (one valley), at Γ (one valley, 0.03 eV higher) and at the zone-boundary point k = (0.5, 0.5, 0.5) (2 valleys, 0.23 eV higher). Here k is in the reciprocal axes of the conventional cell. Valleys with a barrier of under 15 meV between them count as one.", "The undoped values hang on the gap, and the coefficient above all on the assumption that electrons and holes have the same relaxation time. At 900 K they hold only for a perfect crystal, since a real one's defects can outnumber so few carriers. At 300 and 600 K the gap is too wide for the sums to give them.", "The highest power factor is sought among the dopings of 10¹⁷ to 10²¹ per cm³ that give the coefficient the carriers' own sign, and leave the Fermi level within 0.5 eV of the gap. At 300 K it is still rising at one of those limits. At 300 K its coefficient is under 100 μV/K in size, so the carriers' own conduction of heat would leave a poor thermoelectric."]}, "run_times": {"this_property": ["r²SCAN single point, 2 runs (8 atoms): 11 s (32 k-points) and 14 s (144 k-points) on 4 vCPUs (AMD EPYC).", "r²SCAN single point with band energies, 2 runs (8 atoms, 32 k-points): 10 s (bands at 20 k-points) and 26 s (bands at 42 k-points) on 4 vCPUs (AMD EPYC).", "r²SCAN+SOC single point with band energies, 3 runs (8 atoms, 32 k-points): from 26 s (bands at 22 k-points) to 42 s (bands at 56 k-points) on 16 vCPUs, summing to 1.7 min.", "r²SCAN+SOC single point with band energies (8 atoms, 32 k-points, bands at 3 k-points): 34 s on 4 vCPUs (Intel Xeon).", "BoltzTraP2, band interpolation and Boltzmann transport (8 atoms, 14 bands, 149 irreducible k-points): 7 s on 4 vCPUs (AMD EPYC).", "BoltzTraP2, band interpolation and search for valleys (8 atoms, 14 bands, 149 irreducible k-points): 7 s on 4 vCPUs (AMD EPYC).", "Together these used 34 vCPU-minutes."]}}